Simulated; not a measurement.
{"formula": "LaMnInSe3", "space_group": "P2_1/m", "property": "altermagnetism and spin splitting", "method": {"name": "r²SCAN+rVV10", "program": "dft", "known_error": "Its classing of a given order agreed with a second analysis for all 137 antiferromagnets in our tests, so it is as sure as the calculated order and structure."}, "notes": ["In the calculated order, spins are opposed in all of the Mn–Mn pairs at 3.06 Å and in none at 4.30 Å. The real crystal's pattern can be another.", "The remaining notes are on the crystal's structure and ground state.", "Without a U, the gap in r²SCAN+rVV10 of a compound with moments on an open d shell can be several times too narrow.", "r²SCAN+rVV10 can choose the wrong magnetic order, or give one to a crystal that really has none."], "structure": {"cell": {"a": 7.703, "b": 4.303, "c": 10.057, "beta": 98.19}, "sites": [["La", "2e", 0.2364, 0.25, 0.4151], ["Mn", "2e", 0.9668, 0.25, 0.8909], ["In", "2e", 0.6178, 0.25, 0.1665], ["Se", "2e", 0.0385, 0.25, 0.6571], ["Se", "2e", 0.2034, 0.25, 0.0892], ["Se", "2e", 0.5145, 0.25, 0.6577]], "relaxed_in": "r²SCAN+rVV10", "starting_structure": "a calculated one from the Open Quantum Materials Database"}, "values": {"is_altermagnet": false, "largest_spin_moment_within_a_sphere_μB": 4.14}, "ground_state": {"method": "r²SCAN+rVV10", "program": "dft", "energy_above_hull_meV_per_atom": 65, "magnetic_order": "antiferromagnetic"}, "notes_on_the_results": {"notes": ["It isn't an altermagnet, since a translation takes one spin's atoms to the other's, which makes the two spins' bands the same at every k-point. None of the orders that were searched is one."]}}